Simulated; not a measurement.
{"formula": "Ra2FeSbO6", "space_group": "Fm-3m", "property": "effective masses", "method": {"name": "r²SCAN+U without spin–orbit coupling or phonons, as the bare bands' conductivity masses, averaged over each edge's carriers at 300 K", "program": "The DFT code and BoltzTraP2 26.3.1", "known_error": "We have no test on magnets, whose masses depend strongly on the functional and the U."}, "notes": ["The distance to the next band is the least at one k-point, among the states within 0.1 eV of the edge.", "The masses are averaged over magnetic domains.", "The moments are held in their order, which a real crystal may have lost at 300 K. Another order, even of nearly the same energy, can halve or double a heavy mass.", "These masses can depend strongly on the U, and with the same U two codes differed by a quarter in one of our tests. Real carriers in such a crystal may hop as small polarons, which are left out.", "The remaining notes are on the crystal's structure and ground state.", "Nearly all the compounds of Ra from which the hull is built are copies of like elements' compounds, so a missing competing phase is likelier than usual.", "In our tests on oxides, the gap in r²SCAN with a U missed measured ones by 0.5 eV on average, and was about as often too wide as too narrow.", "r²SCAN+U can choose the wrong magnetic order, or give one to a crystal that really has none."], "values": {"electron_mass_mₑ": 1.0, "electron_density_of_states_mass_mₑ": 1.0, "effective_density_of_conduction_states_at_300_K_per_cm3": 2.7e+19, "distance_to_the_next_conduction_band_of_its_spin_eV": 0.19, "hole_mass_mₑ": 1.9, "hole_density_of_states_mass_mₑ": 4.0, "effective_density_of_valence_states_at_300_K_per_cm3": 2e+20, "distance_to_the_next_valence_band_of_its_spin_eV": 0.01}, "structure": {"cell": {"a": 8.227}, "sites": [["Ra", "8c", 0.25, 0.25, 0.25], ["Fe", "4a", 0, 0, 0], ["Sb", "4b", 0.5, 0.5, 0.5], ["O", "24e", 0.2539, 0, 0]], "relaxed_in": "r²SCAN+U (U = 2.5 eV on Fe)", "starting_structure": "a guess, made by putting other elements into another crystal's structure, with its cell estimated from like compounds, by learned potentials and a fit to DFT's volumes"}, "ground_state": {"method": "r²SCAN+U", "program": "dft", "energy_above_hull_meV_per_atom": 0, "magnetic_order": "antiferromagnetic"}, "notes_on_the_results": {"notes": ["The magnetic cell is twice as large as the crystal's primitive cell. That folds the bands, so the next band can be the same one, brought from another wavevector."]}, "run_times": {"this_property": ["r²SCAN+U single point with band energies, 6 runs (20 atoms, 150 k-points, spin-polarised): from 17 s (bands at 1 k-point) to 2.4 min (bands at 320 k-points) on 16 vCPUs (Intel Xeon), summing to 8.9 min.", "BoltzTraP2, band interpolation and Boltzmann transport (20 atoms, 24 bands, 473 irreducible k-points): 6 s on 4 vCPUs (AMD EPYC).", "Together these used 2.4 vCPU-hours."]}}